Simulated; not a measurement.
{"formula": "Ba3SrGe2O8", "space_group": "P-3m1", "property": "Seebeck coefficient against doping and temperature", "of": {"carriers": "holes"}, "method": {"name": "Boltzmann equation at a constant relaxation time, on r²SCAN's bands with spin–orbit coupling", "program": "The DFT code and BoltzTraP2 26.3.1", "known_error": "In our only tests with gaps over 1 eV in r²SCAN, on three oxides and TiCoSb, whose gaps reach 2.2 eV, it fell short of all 14 measured coefficients, typically by a third."}, "notes": ["BoltzTraP2 interpolated the bands from 61 k-points that symmetry leaves distinct, and misses further points near the edges by about 2 meV.", "Each mass is that of one parabolic band with as many holes and the same conductivity or Seebeck coefficient.", "The values without an axis are for grains of all orientations side by side.", "While one sign of carrier conducts, the coefficient depends on how the relaxation time changes with energy, and not on its length. The second set of values has scattering in proportion to the density of states, which in doped crystals missed measurements by more, nearly always falling short, and sometimes had the wrong sign.", "Doping only moves the Fermi level in the static crystal's bands, which is crude at 10²¹ per cm³. Phonon drag and polarons are left out, and whether the crystal can be so doped or so heated isn't calculated.", "The remaining notes are on the crystal's structure and ground state.", "The gap in r²SCAN is typically 20 to 30% too narrow, by our tests."], "caution": "Some of these results are doubtful; see the notes after them.", "values": {"net_doping_per_cm3": [1e+18, 1e+19, 1e+20, 1e+21], "seebeck_coefficient_microvolt_per_K": {"300 K": [752, 554, 358, 174], "600 K": [851, 652, 455, 261], "900 K": [906, 708, 510, 314]}, "seebeck_coefficient_with_scattering_by_density_of_states_microvolt_per_K": {"300 K": [646, 449, 256, 98], "600 K": [778, 579, 382, 196], "900 K": [856, 658, 460, 269]}, "seebeck_coefficient_by_axis_microvolt_per_K": {"a": {"300 K": [758, 560, 365, 185], "600 K": [894, 696, 498, 308], "900 K": [951, 752, 554, 358]}, "c": {"300 K": [749, 550, 354, 168], "600 K": [820, 621, 423, 226], "900 K": [859, 660, 462, 264]}}, "conductivity_over_relaxation_time_1e18_per_ohm_m_s": {"300 K": [0.0046, 0.046, 0.46, 4.0], "600 K": [0.0029, 0.029, 0.29, 2.7], "900 K": [0.0023, 0.023, 0.23, 2.3]}, "conductivity_over_relaxation_time_by_axis_1e18_per_ohm_m_s": {"a": {"300 K": [0.0024, 0.024, 0.23, 2.0], "600 K": [0.0018, 0.018, 0.18, 1.8], "900 K": [0.0018, 0.018, 0.18, 1.8]}, "c": {"300 K": [0.0092, 0.092, 0.9, 7.9], "600 K": [0.0051, 0.051, 0.51, 4.7], "900 K": [0.0034, 0.034, 0.33, 3.2]}}, "fermi_level_below_the_valence_band_top_eV": {"300 K": [-0.16, -0.1, -0.04, 0.03], "600 K": [-0.39, -0.27, -0.15, -0.03], "900 K": [-0.64, -0.46, -0.29, -0.1]}, "conductivity_mass_in_electron_masses": {"300 K": [6.1, 6.1, 6.2, 7.1], "600 K": [9.6, 9.6, 9.7, 10], "900 K": [12, 12, 12, 13]}, "seebeck_mass_in_electron_masses": {"300 K": [7.4, 7.4, 7.5, 7.6], "600 K": [7.9, 8.0, 8.0, 8.0], "900 K": [8.1, 8.2, 8.2, 8.2]}, "highest_power_factor_over_relaxation_time_1e10_W_per_m_K2_s": {"300 K": 12, "600 K": 19, "900 K": 22}, "doping_at_that_power_factor_per_cm3": {"300 K": 1e+21, "600 K": 1e+21, "900 K": 1e+21}, "seebeck_coefficient_at_that_power_factor_microvolt_per_K": {"300 K": 174, "600 K": 261, "900 K": 314}, "gap_of_these_bands_eV": 4.89}, "structure": {"cell": {"a": 5.999, "c": 7.609}, "sites": [["Ba", "1a", 0, 0, 0], ["Ba", "2d", "1/3", "2/3", 0.3351], ["Sr", "1b", 0, 0, 0.5], ["Ge", "2d", "1/3", "2/3", 0.794], ["O", "2d", "1/3", "2/3", 0.0207], ["O", "6i", 0.1771, 0.8229, 0.7026]], "relaxed_in": "r²SCAN", "starting_structure": "a calculated one from the Alexandria database"}, "ground_state": {"method": "r²SCAN", "program": "dft", "energy_above_hull_meV_per_atom": 36, "magnetic_order": "none"}, "notes_on_the_results": {"notes": ["The holes are so heavy that they may hop rather than move in bands, which the calculation assumes.", "The bands have a gap of 4.89 eV, against a gap of 4.91 eV without spin–orbit coupling.", "Within 0.3 eV of their top, the valence bands have maxima at Γ (one valley), at Γ (one valley, 0.03 eV lower), at K (2 valleys, 0.04 eV lower), at M (3 valleys, 0.13 eV lower) and further off at other points. Valleys with a barrier of under 15 meV between them count as one.", "The highest power factor is sought among the dopings of 10¹⁷ to 10²¹ per cm³ that give the coefficient the carriers' own sign, and leave the Fermi level within 0.5 eV of the gap. At 300, 600 and 900 K it is still rising at one of those limits."]}, "run_times": {"this_property": ["r²SCAN+SOC single point with band energies, 3 runs (14 atoms, 36 k-points): from 8 s (bands at 15 k-points) to 20 s (bands at 43 k-points) on 16 vCPUs (Intel Xeon), summing to 45 s.", "BoltzTraP2, band interpolation and Boltzmann transport (14 atoms, 17 bands, 61 irreducible k-points): 10 s on 4 vCPUs (Intel Xeon).", "BoltzTraP2, band interpolation and search for valleys (14 atoms, 17 bands, 61 irreducible k-points): 4 s on 4 vCPUs (Intel Xeon).", "Together these used 13 vCPU-minutes."]}}